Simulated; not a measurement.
{"formula": "Ag7AsS6", "space_group": "P2_13", "property": "the gap in a hybrid made for molecules, with unscreened exchange at long range", "method": {"name": "a long-range corrected hybrid, starting from the crystal as relaxed in r²SCAN", "program": "dft", "settings": {"hybrid": "LC-wPBE"}, "run_in": "LC-ωPBE", "as_run": ["The DFT code calculated the crystal as relaxed in r²SCAN, with no atom moved, in LC-ωPBE, which has no exact exchange at short range and 100% at long range, on PBE."], "in_general": "CAM-B3LYP (Yanai et al., 2004) and LC-ωPBE (Vydrov and Scuseria, 2006) lack a crystal's screening. Spin–orbit coupling and zero-point motion are left out. Allowing for those, in our tests CAM-B3LYP's gaps were 1 to 3 eV too wide in semiconductors and main-group oxides, and LC-ωPBE's 4 to 5, reaching 5 and 7 with partly filled d shells. CAM-B3LYP was within about 1 eV in alkali halides and alkaline-earth fluorides. The DFT code gives the levels and the moments. Our own scripts find the band edges, taking levels between the k-mesh's points from a like hybrid of shorter range."}, "notes": ["The DFT code calculated the crystal as relaxed in r²SCAN, with no atom moved, in LC-ωPBE, which has no exact exchange at short range and 100% at long range, on PBE."], "structure": {"cell": {"a": 10.51}, "sites": [["Ag", "4a", 0.349, 0.349, 0.349], ["Ag", "12b", 0.0126, 0.2792, 0.0097], ["Ag", "12b", 0.0742, 0.8998, 0.7353], ["As", "4a", 0.7482, 0.7482, 0.7482], ["S", "4a", 0.217, 0.217, 0.217], ["S", "4a", 0.4819, 0.4819, 0.4819], ["S", "4a", 0.8691, 0.8691, 0.8691], ["S", "12b", 0.1294, 0.1219, 0.8631]], "relaxed_in": "r²SCAN", "starting_structure": "a measured one from the Crystallography Open Database"}, "values": {"band_gap_by_LC-ωPBE_in_eV": 6.29}, "notes_on_the_results": {"notes": ["Band gap (LC-ωPBE): 6.29 eV, direct, at Γ. r²SCAN's own gap is 0.83 eV, and direct."]}, "run_times": {"this_calculation": ["LC-ωPBE single point (56 atoms, 4 k-points): 3.7 min on 32 vCPUs (AMD EPYC).", "The DFT code, double-range-separated hybrid single point with band energies (56 atoms, 4 k-points, bands at 3 k-points): 4.4 min on 32 vCPUs (AMD EPYC).", "Together these used 4.3 vCPU-hours."]}}